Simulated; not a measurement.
{"formula": "KHgInF6", "space_group": "P-31c", "property": "band gap", "method": {"name": "HSE06, without phonons or spin–orbit coupling, but for the values that name the coupling", "program": "dft"}, "notes": ["The change that spin–orbit coupling makes to the gap is from HSE06 made self-consistent with it.", "Coordinates of k are in the reciprocal axes of the conventional cell."], "values": {"band_gap_eV": 4.96, "gap_type": "direct", "valence_top_at": "Γ", "conduction_bottom_at": "Γ", "least_direct_gap_eV": 4.96, "band_gap_with_spin_orbit_eV": 4.81, "least_direct_gap_with_spin_orbit_eV": 4.81}, "structure": {"cell": {"a": 5.932, "c": 10.663}, "sites": [["K", "2b", 0, 0, 0], ["Hg", "2c", "1/3", "2/3", 0.25], ["In", "2d", "2/3", "1/3", 0.25], ["F", "12i", 0.0287, 0.3817, 0.6437]], "relaxed_in": "r²SCAN", "starting_structure": "a calculated one from the Alexandria database"}, "ground_state": {"method": "r²SCAN", "program": "dft", "energy_above_hull_meV_per_atom": 38, "band_gap_eV": 3.58, "band_gap_with_spin_orbit_eV": 3.42, "magnetic_order": "none"}, "notes_on_the_results": {"notes": ["The valence bands are as high at a point near k = (0.36, 0.28, 0.33), to within 0.01 eV."], "on_the_method": {"known_error": "In our tests on ten ionic halides to which it gave 4 to 6 eV, HSE06 was 1.1 to 2.6 eV narrower than the measured band gap."}}, "run_times": {"this_property": ["HSE06 single point with band energies, 2 runs (18 atoms, bands at 1 k-point): 15 s (18 k-points) and 22 s (32 k-points) on 16 vCPUs.", "HSE06+SOC single point with band energies (18 atoms, 18 k-points, bands at 1 k-point): 1.7 min on 32 vCPUs (Intel Xeon).", "Together these used 64 vCPU-minutes."]}}